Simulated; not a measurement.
{"fragment": "CH3N(CH2)CH3", "formula": "C3H8N", "face": "CoAl(110)", "about": "Part of a network of reactions for the thermal atomic layer deposition of CoAl on itself. The slab was cut from the crystal at rev-vdW-DF2's lattice (a = 2.839 Å), and is 6.2 Å thick, with its lowest 50% of atoms held and Al and Co outermost. It's the face that NiAl and RhAl have lowest in rev-vdW-DF2, and its surface energy is 5% above that of CoAl's own lowest, (210), at the middle of the film's range of chemical potentials. In rev-vdW-DF2's tests of this slab with Cl, CO and an adatom, a finer k-mesh than the energies' moved an energy of adsorption by up to 0.02 eV (0.8%), a wider cell (where the site was the same) by 0.006 eV (0.3%), and more held layers by 0.04 eV (1.9%), where the percentages are of those energies' mean size. The clean slab has no moment in rev-vdW-DF2, but r²SCAN+rVV10 has a magnetic state that is 41 meV an atom lower, which isn't used.", "method": "Plane-wave PAW DFT. rev-vdW-DF2 made the structures and vibrations, from starts that learned potentials proposed, and r²SCAN+rVV10, optB88-vdW and RPBE are single points on those structures. optB88-vdW is close kin to rev-vdW-DF2, so their agreement shows little, and RPBE has no dispersion, so it binds large fragments too weakly. A star marks what is adsorbed. Each fragment is alone in its cell on a clean face, where a film that grows is crowded and rough. Energies are electronic, with no zero-point energy unless they say so. The slab is Al32Co32, with its lowest 32 atoms held, in a cell of 0.91 nm² by 22.5 Å, with a dipole correction. Its k-mesh is 2×2 shifted for structures and 3×3 shifted for energies, which are extrapolated from a Gaussian smearing of 0.2 eV. Each energy had a search for lower electronic states. rev-vdW-DF2's also tested for a magnet, and the other methods have spin only where it found one. Free molecules and solids were relaxed in rev-vdW-DF2 too, in cells and meshes of their own, and each method has one cutoff for them and the slab. Atoms count as bonded within 1.22 times the sum of their covalent radii plus 0.1 Å, and hollows of different stacking aren't told apart. Wavenumbers are with the slab held still, so by the reduced mass the stretch of a bond to one of its atoms is too low, by up to about half where that atom is much the lighter.", "search": "The learned potential PET-MAD relaxed 112 starts, which were made by docking it at random sites. It then tried 64 changes to the lowest. Another learned potential relaxed 144 more starts. DFT relaxed 5 of the proposed structures.", "known_errors": ["Against 9 binding energies of H, O and small molecules on Ru, Rh and Ir, derived from measurements, the mean absolute error was 0.33 eV (29% of the mean size) in rev-vdW-DF2, 0.49 (43%) in r²SCAN+rVV10, 0.33 (29%) in optB88-vdW and 0.29 (25%) in RPBE. In rev-vdW-DF2, all of them were too strong. RPBE's error is mostly that of NH₃ and two alkanes, which it binds too weakly or not at all. In rev-vdW-DF2, 7 differences between them of over 0.2 eV (0.61 on average) were 25% off, and 100% had the right sign. So rev-vdW-DF2 missed our pass mark (0.2 eV and 25%, with differences under 50% off and 85% right in sign). Trends between faces are barely tested. No measured case had a halogen, a precursor or a large ligand, or was on Mo or a compound.", "A random 75 early fragments were searched again, about three times as hard and from another seed. In rev-vdW-DF2 that found a state over 0.1 eV lower (3% of a mean formation energy) in 6 of them, by at most 0.8 eV. The larger ones among them had had about 50 to 65 starts on PET-MAD, where later ones have 112."], "formation_energy_eV": {"reaction": "3 CH4(g) + NH3(g) → CH3N(CH2)CH3* + 3.5 H2(g)", "rev-vdW-DF2": 1.99, "r²SCAN+rVV10": 2.2, "optB88-vdW": 2.02, "RPBE": 3.59, "range": "1.60 eV, 65% of their mean size (0.21 eV without RPBE)", "signs": "agree"}, "in_rev-vdW-DF2": {"bonded": "C to 1 Al and 2 Co; H to 1 Co; N to 1 Al", "bonds_to_the_slab_Å": {"C1–Co(s)": [2.05, 2.16], "C1–Al(s)": [2.41], "H2–Co(s)": [1.72], "N4–Al(s)": [2.08]}, "own_bonds_Å": {"C1–H2": 1.18, "C1–N4": 1.51, "N4–C5": 1.48, "N4–C9": 1.47}, "bader_charge_e": -0.56, "bader_charges_e": {"C1": -0.14, "N4": -1.11, "C5": 0.29, "C9": 0.3}, "work_function_eV": {"clean": 5.0, "with_it": 3.89}, "d_band_centre_of_the_bonded_atoms_when_clean_eV": -0.72, "largest_move_of_a_slab_atom_Å": 0.23, "wavenumbers_cm-1": "91 107 153 200 216 251 269 352 440 472 524 585 756 922 993 1035 1070 1137 1172 1195 1233 1374 1402 1412 1427 1433 1448 1454 2163 2888 2904 2909 2980 2987 3019 3026", "poses_and_their_eV_above_it_on_the_structures_mesh": [["C to 1 Al and 2 Co; H to 1 Co; N to 1 Al", 0.0], ["C to 1 Co; N to 1 Al", 0.06], ["C to 1 Co; N to 1 Co", 0.14], ["C to 1 Al and 2 Co; N to 1 Co", 0.2]], "structure_Å": "C1 0.00 0.00 1.56; H2 0.38 1.12 1.60; H3 -0.83 0.06 2.29; N4 1.14 -0.80 2.15; C5 2.04 0.00 3.01; H6 1.51 0.33 3.92; H7 2.40 0.88 2.47; H8 2.91 -0.61 3.29; C9 0.65 -1.94 2.94; H10 0.19 -1.58 3.88; H11 1.48 -2.62 3.17; H12 -0.12 -2.48 2.38; Al(s) 1.62 -1.11 0.16; Co(s) -0.88 -0.86 -0.09; Co(s) 0.60 1.25 -0.10"}, "run_times": ["a search for a fragment's poses with the learned potential PET-MAD (76 atoms): 501 s on 16 vCPUs (AMD EPYC).", "relaxations with a learned potential, and not DFT (76 atoms): 16 s on one shared H100.", "rev-vdW-DF2 relaxation of a slab, 6 runs (64 to 76 atoms): 17 to 225 s each on 16 vCPUs (AMD EPYC, Intel Xeon).", "rev-vdW-DF2 single point on a slab, with a search for lower electronic states, 4 runs (64 to 76 atoms): 11 to 376 s each on 16 vCPUs (AMD EPYC).", "r²SCAN+rVV10 single point on a slab, with a search for lower electronic states, 2 runs (64 to 76 atoms): 62 to 118 s each on 16 vCPUs (AMD EPYC).", "optB88-vdW single point on a slab, with a search for lower electronic states, 2 runs (64 to 76 atoms): 23 to 49 s each on 16 vCPUs (AMD EPYC).", "RPBE single point on a slab, with a search for lower electronic states, 2 runs (64 to 76 atoms): 15 to 34 s each on 16 vCPUs (AMD EPYC).", "rev-vdW-DF2 force constants of an adsorbate by finite differences in the DFT code, 2 runs (76 atoms): 405 to 527 s each on 16 vCPUs (AMD EPYC)."]}